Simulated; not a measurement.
{"formula": "Be2SnGeAs4", "space_group": "I-4", "property": "Seebeck coefficient against doping and temperature", "of": {"carriers": "electrons"}, "method": {"name": "Boltzmann equation at a constant relaxation time, on HSE06's bands with spin–orbit coupling, as our own script fitted them to its levels and r²SCAN's", "program": "The DFT code and BoltzTraP2 26.3.1", "known_error": "In our tests on 16 doped crystals with gaps under 1 eV in r²SCAN, it missed 66 measured coefficients by 20 μV/K in the median, and nine in ten by under 70."}, "notes": ["Each mass is that of one parabolic band with as many electrons and the same conductivity or Seebeck coefficient.", "The values without an axis are for grains of all orientations side by side.", "While one sign of carrier conducts, the coefficient depends on how the relaxation time changes with energy, and not on its length. The second set of values has scattering in proportion to the density of states, which in doped crystals missed measurements by more, nearly always falling short, and sometimes had the wrong sign.", "Doping only moves the Fermi level in the static crystal's bands, which is crude at 10²¹ per cm³. Phonon drag and polarons are left out, and whether the crystal can be so doped or so heated isn't calculated.", "The remaining notes are on the crystal's structure and ground state.", "With spin–orbit coupling a gap in r²SCAN is usually too narrow, so it needn't be nearer the real one than the gap without."], "structure": {"cell": {"a": 5.509, "c": 11.079}, "sites": [["Be", "2a", 0, 0, 0], ["Be", "2c", 0, 0.5, 0.25], ["Sn", "2b", 0, 0, 0.5], ["Ge", "2d", 0, 0.5, 0.75], ["As", "8g", 0.21, 0.2363, 0.1298]], "relaxed_in": "r²SCAN", "starting_structure": "a calculated one from the Open Quantum Materials Database"}, "values": {"net_doping_per_cm3": [1e+18, 1e+19, 1e+20, 1e+21], "seebeck_coefficient_microvolt_per_K": {"300 K": [-446, -256, -113, -43], "600 K": [-569, -373, -196, -87], "900 K": [-645, -450, -263, -128]}, "seebeck_coefficient_with_scattering_by_density_of_states_microvolt_per_K": {"300 K": [-370, -181, -59, -6], "600 K": [-479, -284, -117, -20], "900 K": [-543, -350, -167, -42]}, "seebeck_coefficient_by_axis_microvolt_per_K": {"a": {"300 K": [-446, -257, -110, -43], "600 K": [-566, -370, -193, -87], "900 K": [-642, -446, -260, -127]}, "c": {"300 K": [-441, -255, -133, -43], "600 K": [-587, -392, -215, -89], "900 K": [-660, -467, -278, -130]}}, "conductivity_over_relaxation_time_1e18_per_ohm_m_s": {"300 K": [0.078, 0.77, 7.0, 55], "600 K": [0.07, 0.69, 6.6, 54], "900 K": [0.063, 0.63, 6.1, 52]}, "conductivity_over_relaxation_time_by_axis_1e18_per_ohm_m_s": {"a": {"300 K": [0.1, 1.0, 9.1, 67], "600 K": [0.089, 0.89, 8.4, 66], "900 K": [0.08, 0.8, 7.7, 65]}, "c": {"300 K": [0.031, 0.3, 2.9, 30], "600 K": [0.03, 0.3, 3.0, 29], "900 K": [0.03, 0.3, 3.0, 28]}}, "undoped_seebeck_coefficient_microvolt_per_K": {"600 K": 6, "900 K": 12}, "undoped_seebeck_coefficient_with_scattering_by_density_of_states_microvolt_per_K": {"600 K": 421, "900 K": 264}, "undoped_seebeck_coefficient_by_axis_microvolt_per_K": {"a": {"600 K": -114, "900 K": -72}, "c": {"600 K": 430, "900 K": 294}}, "undoped_conductivity_over_relaxation_time_1e18_per_ohm_m_s": {"600 K": 4.1e-05, "900 K": 0.0043}, "undoped_conductivity_over_relaxation_time_by_axis_1e18_per_ohm_m_s": {"a": {"600 K": 4.8e-05, "900 K": 0.0049}, "c": {"600 K": 2.7e-05, "900 K": 0.003}}, "undoped_carriers_of_each_sign_per_cm3": {"600 K": 290000000000000.0, "900 K": 3.2e+16}, "fermi_level_above_the_conduction_band_bottom_eV": {"300 K": [-0.06, 0.0, 0.1, 0.33], "600 K": [-0.2, -0.07, 0.07, 0.32], "900 K": [-0.36, -0.18, 0.01, 0.29]}, "conductivity_mass_in_electron_masses": {"300 K": [0.36, 0.37, 0.4, 0.51], "600 K": [0.41, 0.41, 0.43, 0.52], "900 K": [0.45, 0.45, 0.46, 0.54]}, "seebeck_mass_in_electron_masses": {"300 K": [0.69, 0.72, 0.9, 1.4], "600 K": [0.9, 0.91, 1.0, 1.5], "900 K": [1.1, 1.1, 1.2, 1.6]}, "highest_power_factor_over_relaxation_time_1e10_W_per_m_K2_s": {"300 K": 10, "600 K": 41, "900 K": 85}, "doping_at_that_power_factor_per_cm3": {"300 K": 1e+21, "600 K": 1e+21, "900 K": 1e+21}, "seebeck_coefficient_at_that_power_factor_microvolt_per_K": {"300 K": -43, "600 K": -87, "900 K": -128}, "with_a_coefficient_of_at_least_100_microvolt_per_K": {"highest_power_factor_over_relaxation_time_1e10_W_per_m_K2_s": {"300 K": 9.1, "600 K": 36}, "doping_at_that_power_factor_per_cm3": {"300 K": 1e+20, "600 K": 6e+20}, "seebeck_coefficient_at_that_power_factor_microvolt_per_K": {"300 K": -100, "600 K": -100}}, "gap_of_these_bands_eV": 1.19}, "ground_state": {"method": "r²SCAN", "program": "dft", "energy_above_hull_meV_per_atom": 11, "magnetic_order": "none"}, "notes_on_the_results": {"notes": ["The bands are r²SCAN's, corrected by a fit to HSE06's own levels at 42 k-points. Near the edges the fit misses a point that is left out of it by about 3 meV, on average.", "The bands have a gap of 1.19 eV, against a gap of 0.84 eV in r²SCAN with spin–orbit coupling.", "Within 0.3 eV of their bottom, the conduction bands have minima at a point near k = (0, 0, 0.83) (2 valleys) and at the zone-boundary point k = (0.5, 0.5, 0) (2 valleys, 0.06 eV higher). Here k is in the reciprocal axes of the conventional cell. Valleys with a barrier of under 15 meV between them count as one. Where two bands cross, the interpolation can make the crossing look like a valley.", "The sums count the calculated bands' states within 1.2 eV of the band edges, with BoltzTraP2's limit on the Fermi function's argument (fd._FD_XMAX) set to 60. For the second set, our script finds the mean squared velocity at each energy in bins of 0.005 meV, on up to eight randomly shifted k-meshes.", "BoltzTraP2 interpolated the bands from 432 k-points that symmetry leaves distinct, and misses further points near the edges by about 1 meV. As a check, the sums were repeated with those further points in the interpolation, with other random shifts. That changes the given tables of Seebeck coefficients and conductivities by 1% or less, with a coefficient's size taken as at least 86 μV/K and at most 500.", "The undoped values hang on the gap, and the coefficient above all on the assumption that electrons and holes have the same relaxation time. At 600 and 900 K they hold only for a perfect crystal, since a real one's defects can outnumber so few carriers. At 300 K so few carriers cross the gap that they aren't given.", "The highest power factor is sought among the dopings of 10¹⁷ to 10²¹ per cm³ that give the coefficient the carriers' own sign, and leave the Fermi level within 0.5 eV of the gap. At 300, 600 and 900 K it is still rising at one of those limits. At 300 and 600 K its coefficient is under 100 μV/K in size, so the carriers' own conduction of heat would leave a poor thermoelectric.", "The remaining notes are on the crystal's structure and ground state.", "At its size, the gap in r²SCAN is typically 20 to 40% too narrow, by our tests, and can be under half the real one."]}, "run_times": {"this_property": ["r²SCAN+SOC single point with band energies, 8 runs (8 atoms, 128 k-points): from 11 s (bands at 16 k-points) to 34 s (bands at 108 k-points) on 16 vCPUs (AMD EPYC), summing to 3.4 min.", "Gaussian-process model of a hybrid's correction to the bands, 3 runs: 3 s each on 4 vCPUs, summing to 9 s.", "HSE06+SOC single point with band energies, 2 runs (8 atoms, 3×3×3 k-mesh, light settings): 2.2 min (bands at 16 k-points) and 2.7 min (bands at 20 k-points) on 16 vCPUs (AMD EPYC).", "BoltzTraP2, band interpolation and Boltzmann transport, 2 runs (8 atoms, 16 bands): 43 s (472 irreducible k-points) and 45 s (432 irreducible k-points) on 4 vCPUs (AMD EPYC).", "BoltzTraP2, band interpolation and search for valleys (8 atoms, 16 bands, 432 irreducible k-points): 23 s on 4 vCPUs (AMD EPYC).", "Together these used 2.3 vCPU-hours."]}}